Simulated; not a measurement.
{"formula": "TaNbGe4", "space_group": "C2/m", "property": "Bader charges", "method": {"name": "r²SCAN, with Bader's analysis of the density", "program": "our DFT code", "known_error": "In our tests on over 100 crystals, our DFT code's and VASP's mean charges of an element differed by 0.01 e in the median, and by about 0.3 e at most, in perchlorates, where our DFT code's match a calculation with all the electrons."}, "notes": ["A Bader charge is not an oxidation state: in a salt it's usually smaller, and in an alloy it also counts how the atoms share the space.", "Our own script averages the atoms' charges, and gives any maximum of the density on a bond between two like atoms of a non-metal or metalloid to those atoms.", "Electrons between the atoms, as in an electride, count as an atom's unless the density has a maximum there.", "The values leave out spin–orbit coupling."], "structure": {"cell": {"a": 9.132, "b": 3.382, "c": 6.765, "beta": 111.74}, "sites": [["Ta", "2a", 0, 0, 0], ["Nb", "2c", 0, 0, 0.5], ["Ge", "4i", 0.3361, 0, 0.1683], ["Ge", "4i", 0.3363, 0, 0.6679]], "relaxed_in": "r²SCAN", "starting_structure": "a calculated one from the Alexandria database"}, "values": {"mean_charges_e": {"Ta": 0.99, "Nb": 0.96, "Ge": -0.49}, "mean_basin_volumes_Å3": {"Ta": 15.0, "Nb": 14.5, "Ge": 16.9}}, "ground_state": {"method": "r²SCAN", "program": "our DFT code", "energy_above_hull_meV_per_atom": 81, "magnetic_order": "none"}, "run_times": {"this_property": ["Our DFT code, r²SCAN single point with Bader charges (6 atoms, 972 k-points): 34 s on 4 vCPUs (AMD EPYC)."]}}